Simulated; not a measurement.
{"material": "amorphous In₂O₃ on GaN", "family": "amorphous insulators on GaN and silicon carbide", "design": {"channel": "GaN", "host": "In", "guest": null, "share": 0.3, "nitrogen": 0}, "what": "one periodic stack of amorphous In₂O₃ and GaN(0001), with two interfaces", "formula": "Ga120In50H18N120O84", "method": "Quenched from the melt with the learned potential PET-MAD, and partly relaxed in r²SCAN with the channel's inner planes held. The barriers use this stack's line-up, HSE06 edges for the channel, and dielectric-dependent PBE0 edges for the vibrating glass. The channel is two mirrored halves, whose backs are capped with hydrogen and face each other across a gap.", "check_against_measurements": {"summary": "Barriers for holes were compared with 18 photoemission values from three groups, mostly of simple oxides on GaN. A change of insulator within one group's values was 0.63 eV off, against 1.03 eV for predicting no change, but among the metal oxides alone it was hardly better than predicting no change. Barriers for electrons failed the same check (1.6 eV off, no better than no change), and oxynitrides, the interface's own dipole and the other properties are unchecked.", "properties": {"barrier for holes": {"bar": "missed, with an error in a change of 0.63 eV, where 0.5 was allowed and predicting no change gives 1.03", "least_change_taken_as_resolved": "0.65 eV"}}, "failed": {"barrier for electrons": "an error in a change of 1.63 eV, against a bar of 0.50 and 1.60 for predicting no change"}}, "known_limit": "Against 12 measured cases on GaN and SiC, ten of this method's conduction edges were within about 0.8 eV, as often high as low. MgO's was about 3 eV too low, and that of an oxide of Al and Ti 1.5 eV too high. So a change in the barrier for electrons between insulators was no better than predicting none.", "caveats": ["By our own rule, a cell is partly crystallised if its cations' strongest Bragg peak is over half a perfect crystal's. Glassy ones have 0.15 to 0.4 of it, and some lie between.", "The hybrid's gaps of these glasses can miss those of real films by about 2 eV either way. Silica's is 9.9 eV against a measured 8.9 (Afanas'ev and Stesmans, 2000), and MgO's barriers on GaN are 2.3 eV for holes and 0.1 for electrons, against a measured 1.2 and 2.8 (Supardan and colleagues, 2019)."], "quench_ps": 13.8, "partly_crystallised": false, "strongest_bragg_peak_of_the_cations": 0.343, "barriers_ev": {"electrons": -2.248, "holes": 1.446}, "r2scan_gap_at_one_k_point_ev": 0.872, "largest_force_left_ev_angstrom": 0.122, "structure_from_learned_potential": {"lattice_angstrom": [[9.567, 5.524, 0.0], [-9.567, 5.524, 0.0], [0.0, 0.0, 48.033]], "sites_fractional": [["Ga", 0.9974, 0.497, 0.5847], ["Ga", 0.1629, 0.8297, 0.5843], ["Ga", 0.9945, 0.9972, 0.5849], ["Ga", 0.1604, 0.3278, 0.5838], ["Ga", 0.3293, 0.6599, 0.5841], ["Ga", 0.3322, 0.1675, 0.5845], ["Ga", 0.4962, 0.4994, 0.5831], ["Ga", 0.6617, 0.8325, 0.5855], ["Ga", 0.4952, 0.9979, 0.5839], ["Ga", 0.6662, 0.3313, 0.5831], ["Ga", 0.8281, 0.6646, 0.5849], ["Ga", 0.8281, 0.1631, 0.5841], ["N", 0.1645, 0.664, 0.571], ["N", 0.3286, 0.9985, 0.571], ["N", 0.1629, 0.1623, 0.5709], ["N", 0.3274, 0.4942, 0.57], ["N", 0.4953, 0.8299, 0.571], ["N", 0.4986, 0.3324, 0.5705], ["N", 0.6639, 0.6673, 0.571], ["N", 0.8288, 0.9969, 0.571], ["N", 0.6622, 0.1629, 0.5701], ["N", 0.8323, 0.5006, 0.5709], ["N", 0.9958, 0.8304, 0.5709], ["N", 0.9951, 0.3304, 0.5706], ["Ga", 0.1664, 0.6663, 0.5305], ["Ga", 0.3327, 0.9999, 0.5305], ["Ga", 0.1661, 0.1659, 0.5305], ["Ga", 0.3324, 0.4992, 0.53], ["Ga", 0.4998, 0.8329, 0.5306], ["Ga", 0.4997, 0.333, 0.5302], ["Ga", 0.6669, 0.6673, 0.5305], ["Ga", 0.8328, 0.9994, 0.5306], ["Ga", 0.6663, 0.166, 0.53], ["Ga", 0.8336, 0.5006, 0.5304], ["Ga", 0.9994, 0.833, 0.5306], ["Ga", 0.9994, 0.3331, 0.5303], ["N", 0.0, 0.5, 0.5167], ["N", 0.1667, 0.8333, 0.5167], ["N", 0.0, 0.0, 0.5167], ["N", 0.1667, 0.3333, 0.5167], ["N", 0.3333, 0.6667, 0.5167], ["N", 0.3333, 0.1667, 0.5167], ["N", 0.5, 0.5, 0.5167], ["N", 0.6667, 0.8333, 0.5167], ["N", 0.5, 0.0, 0.5167], ["N", 0.6667, 0.3333, 0.5167], ["N", 0.8333, 0.6667, 0.5167], ["N", 0.8333, 0.1667, 0.5167], ["Ga", 0.0, 0.5, 0.476], ["Ga", 0.1667, 0.8333, 0.476], ["Ga", 0.0, 0.0, 0.476], ["Ga", 0.1667, 0.3333, 0.476], ["Ga", 0.3333, 0.6667, 0.476], ["Ga", 0.3333, 0.1667, 0.476], ["Ga", 0.5, 0.5, 0.476], ["Ga", 0.6667, 0.8333, 0.476], ["Ga", 0.5, 0.0, 0.476], ["Ga", 0.6667, 0.3333, 0.476], ["Ga", 0.8333, 0.6667, 0.476], ["Ga", 0.8333, 0.1667, 0.476], ["N", 0.1667, 0.6667, 0.4627], ["N", 0.3333, 1.0, 0.4627], ["N", 0.1667, 0.1667, 0.4627], ["N", 0.3333, 0.5, 0.4627], ["N", 0.5, 0.8333, 0.4627], ["N", 0.5, 0.3333, 0.4627], ["N", 0.6667, 0.6667, 0.4627], ["N", 0.8333, 1.0, 0.4627], ["N", 0.6667, 0.1667, 0.4627], ["N", 0.8333, 0.5, 0.4627], ["N", 0.0, 0.8333, 0.4627], ["N", 1.0, 0.3333, 0.4627], ["Ga", 0.1667, 0.6667, 0.4219], ["Ga", 0.3333, 1.0, 0.4219], ["Ga", 0.1667, 0.1667, 0.4219], ["Ga", 0.3333, 0.5, 0.4219], ["Ga", 0.5, 0.8333, 0.4219], ["Ga", 0.5, 0.3333, 0.4219], ["Ga", 0.6667, 0.6667, 0.4219], ["Ga", 0.8333, 1.0, 0.4219], ["Ga", 0.6667, 0.1667, 0.4219], ["Ga", 0.8333, 0.5, 0.4219], ["Ga", 0.0, 0.8333, 0.4219], ["Ga", 1.0, 0.3333, 0.4219], ["N", 0.0, 0.5, 0.4086], ["N", 0.1667, 0.8333, 0.4086], ["N", 0.0, 0.0, 0.4086], ["N", 0.1667, 0.3333, 0.4086], ["N", 0.3333, 0.6667, 0.4086], ["N", 0.3333, 0.1667, 0.4086], ["N", 0.5, 0.5, 0.4086], ["N", 0.6667, 0.8333, 0.4086], ["N", 0.5, 0.0, 0.4086], ["N", 0.6667, 0.3333, 0.4086], ["N", 0.8333, 0.6667, 0.4086], ["N", 0.8333, 0.1667, 0.4086], ["Ga", 0.0, 0.5, 0.3678], ["Ga", 0.1667, 0.8333, 0.3678], ["Ga", 0.0, 0.0, 0.3678], ["Ga", 0.1667, 0.3333, 0.3678], ["Ga", 0.3333, 0.6667, 0.3678], ["Ga", 0.3333, 0.1667, 0.3678], ["Ga", 0.5, 0.5, 0.3678], ["Ga", 0.6667, 0.8333, 0.3678], ["Ga", 0.5, 0.0, 0.3678], ["Ga", 0.6667, 0.3333, 0.3678], ["Ga", 0.8333, 0.6667, 0.3678], ["Ga", 0.8333, 0.1667, 0.3678], ["N", 0.1667, 0.6667, 0.3545], ["N", 0.3333, 1.0, 0.3545], ["N", 0.1667, 0.1667, 0.3545], ["N", 0.3333, 0.5, 0.3545], ["N", 0.5, 0.8333, 0.3545], ["N", 0.5, 0.3333, 0.3545], ["N", 0.6667, 0.6667, 0.3545], ["N", 0.8333, 1.0, 0.3545], ["N", 0.6667, 0.1667, 0.3545], ["N", 0.8333, 0.5, 0.3545], ["N", 0.0, 0.8333, 0.3545], ["N", 1.0, 0.3333, 0.3545], ["H", 0.3333, 1.0, 0.3333], ["H", 0.1667, 0.1667, 0.3333], ["H", 0.3333, 0.5, 0.3333], ["H", 0.5, 0.8333, 0.3333], ["H", 0.6667, 0.6667, 0.3333], ["H", 0.6667, 0.1667, 0.3333], ["H", 0.8333, 0.5, 0.3333], ["H", 0.0, 0.8333, 0.3333], ["H", 1.0, 0.3333, 0.3333], ["Ga", 0.0031, 0.4986, 0.9996], ["Ga", 0.1715, 0.8325, 0.9994], ["Ga", 0.0044, 0.9999, 0.9984], ["Ga", 0.1699, 0.3331, 1.0], ["Ga", 0.3358, 0.6652, 0.0016], ["Ga", 0.3409, 0.1684, 0.0008], ["Ga", 0.5033, 0.4988, 0.9975], ["Ga", 0.6704, 0.8303, 0.9995], ["Ga", 0.5072, 0.9975, 0.0003], ["Ga", 0.671, 0.3293, 0.0007], ["Ga", 0.8384, 0.6665, 0.9992], ["Ga", 0.8383, 0.1642, 0.0002], ["N", 0.1685, 0.6661, 0.0136], ["N", 0.3389, 0.9991, 0.0132], ["N", 0.1698, 0.1651, 0.0128], ["N", 0.3377, 0.4982, 0.0133], ["N", 0.5044, 0.8306, 0.0139], ["N", 0.506, 0.3348, 0.0135], ["N", 0.6705, 0.6646, 0.0128], ["N", 0.838, 0.9968, 0.013], ["N", 0.6713, 0.1637, 0.0139], ["N", 0.8372, 0.4998, 0.0134], ["N", 0.0045, 0.8344, 0.0125], ["N", 0.0036, 0.332, 0.0138], ["Ga", 0.1664, 0.6665, 0.0539], ["Ga", 0.3341, 0.9997, 0.0537], ["Ga", 0.1666, 0.1662, 0.0536], ["Ga", 0.3344, 0.4994, 0.0537], ["Ga", 0.501, 0.8332, 0.0541], ["Ga", 0.5011, 0.3343, 0.0537], ["Ga", 0.6669, 0.666, 0.0532], ["Ga", 0.834, 0.9994, 0.0535], ["Ga", 0.6673, 0.1664, 0.0541], ["Ga", 0.8341, 0.5003, 0.0537], ["Ga", 0.0004, 0.8336, 0.0533], ["Ga", 0.0005, 0.3333, 0.0538], ["N", 0.0, 0.5, 0.0674], ["N", 0.1667, 0.8333, 0.0674], ["N", 0.0, 0.0, 0.0674], ["N", 0.1667, 0.3333, 0.0674], ["N", 0.3333, 0.6667, 0.0674], ["N", 0.3333, 0.1667, 0.0674], ["N", 0.5, 0.5, 0.0674], ["N", 0.6667, 0.8333, 0.0674], ["N", 0.5, 0.0, 0.0674], ["N", 0.6667, 0.3333, 0.0674], ["N", 0.8333, 0.6667, 0.0674], ["N", 0.8333, 0.1667, 0.0674], ["Ga", 0.0, 0.5, 0.1081], ["Ga", 0.1667, 0.8333, 0.1081], ["Ga", 0.0, 0.0, 0.1081], ["Ga", 0.1667, 0.3333, 0.1081], ["Ga", 0.3333, 0.6667, 0.1081], ["Ga", 0.3333, 0.1667, 0.1081], ["Ga", 0.5, 0.5, 0.1081], ["Ga", 0.6667, 0.8333, 0.1081], ["Ga", 0.5, 0.0, 0.1081], ["Ga", 0.6667, 0.3333, 0.1081], ["Ga", 0.8333, 0.6667, 0.1081], ["Ga", 0.8333, 0.1667, 0.1081], ["N", 0.1667, 0.6667, 0.1215], ["N", 0.3333, 1.0, 0.1215], ["N", 0.1667, 0.1667, 0.1215], ["N", 0.3333, 0.5, 0.1215], ["N", 0.5, 0.8333, 0.1215], ["N", 0.5, 0.3333, 0.1215], ["N", 0.6667, 0.6667, 0.1215], ["N", 0.8333, 1.0, 0.1215], ["N", 0.6667, 0.1667, 0.1215], ["N", 0.8333, 0.5, 0.1215], ["N", 0.0, 0.8333, 0.1215], ["N", 1.0, 0.3333, 0.1215], ["Ga", 0.1667, 0.6667, 0.1622], ["Ga", 0.3333, 1.0, 0.1622], ["Ga", 0.1667, 0.1667, 0.1622], ["Ga", 0.3333, 0.5, 0.1622], ["Ga", 0.5, 0.8333, 0.1622], ["Ga", 0.5, 0.3333, 0.1622], ["Ga", 0.6667, 0.6667, 0.1622], ["Ga", 0.8333, 1.0, 0.1622], ["Ga", 0.6667, 0.1667, 0.1622], ["Ga", 0.8333, 0.5, 0.1622], ["Ga", 0.0, 0.8333, 0.1622], ["Ga", 1.0, 0.3333, 0.1622], ["N", 0.0, 0.5, 0.1755], ["N", 0.1667, 0.8333, 0.1755], ["N", 0.0, 0.0, 0.1755], ["N", 0.1667, 0.3333, 0.1755], ["N", 0.3333, 0.6667, 0.1755], ["N", 0.3333, 0.1667, 0.1755], ["N", 0.5, 0.5, 0.1755], ["N", 0.6667, 0.8333, 0.1755], ["N", 0.5, 0.0, 0.1755], ["N", 0.6667, 0.3333, 0.1755], ["N", 0.8333, 0.6667, 0.1755], ["N", 0.8333, 0.1667, 0.1755], ["Ga", 0.0, 0.5, 0.2163], ["Ga", 0.1667, 0.8333, 0.2163], ["Ga", 0.0, 0.0, 0.2163], ["Ga", 0.1667, 0.3333, 0.2163], ["Ga", 0.3333, 0.6667, 0.2163], ["Ga", 0.3333, 0.1667, 0.2163], ["Ga", 0.5, 0.5, 0.2163], ["Ga", 0.6667, 0.8333, 0.2163], ["Ga", 0.5, 0.0, 0.2163], ["Ga", 0.6667, 0.3333, 0.2163], ["Ga", 0.8333, 0.6667, 0.2163], ["Ga", 0.8333, 0.1667, 0.2163], ["N", 0.1667, 0.6667, 0.2296], ["N", 0.3333, 1.0, 0.2296], ["N", 0.1667, 0.1667, 0.2296], ["N", 0.3333, 0.5, 0.2296], ["N", 0.5, 0.8333, 0.2296], ["N", 0.5, 0.3333, 0.2296], ["N", 0.6667, 0.6667, 0.2296], ["N", 0.8333, 1.0, 0.2296], ["N", 0.6667, 0.1667, 0.2296], ["N", 0.8333, 0.5, 0.2296], ["N", 0.0, 0.8333, 0.2296], ["N", 1.0, 0.3333, 0.2296], ["H", 0.3333, 1.0, 0.2508], ["H", 0.1667, 0.1667, 0.2508], ["H", 0.3333, 0.5, 0.2508], ["H", 0.5, 0.8333, 0.2508], ["H", 0.6667, 0.6667, 0.2508], ["H", 0.6667, 0.1667, 0.2508], ["H", 0.8333, 0.5, 0.2508], ["H", 0.0, 0.8333, 0.2508], ["H", 1.0, 0.3333, 0.2508], ["O", 0.6203, 0.4433, 0.7144], ["In", 0.4884, 0.8011, 0.9388], ["In", 0.1673, 0.0012, 0.6421], ["O", 0.8459, 0.1573, 0.9624], ["O", 0.4266, 0.4165, 0.6751], ["O", 0.0093, 0.0033, 0.958], ["O", 0.3485, 0.939, 0.8525], ["O", 0.8781, 0.8427, 0.9092], ["O", 0.8562, 0.3247, 0.866], ["O", 0.9419, 0.5517, 0.681], ["O", 0.8183, 0.1378, 0.9081], ["O", 0.8192, 0.165, 0.6221], ["In", 0.7578, 0.0122, 0.6939], ["O", 0.1487, 0.4249, 0.6743], ["In", 0.5397, 0.5882, 0.7078], ["O", 0.2221, 0.0319, 0.9149], ["O", 0.8173, 0.8778, 0.7901], ["In", 0.2026, 0.9137, 0.819], ["O", 0.1788, 0.8434, 0.961], ["In", 0.8348, 0.5495, 0.8171], ["In", 0.1604, 0.1926, 0.8358], ["O", 0.6016, 0.6335, 0.7502], ["O", 0.3572, 0.5082, 0.8022], ["In", 0.4246, 0.248, 0.7032], ["O", 0.9961, 0.4161, 0.721], ["In", 0.8841, 0.0527, 0.7625], ["O", 0.6689, 0.8332, 0.9611], ["In", 0.1894, 0.5443, 0.8184], ["In", 0.4728, 0.8202, 0.6445], ["In", 0.1942, 0.1811, 0.9391], ["O", 0.7371, 0.3218, 0.7479], ["In", 0.0705, 0.9818, 0.7048], ["In", 0.8249, 0.9882, 0.9364], ["O", 0.4896, 0.8814, 0.7696], ["O", 0.4146, 0.9078, 0.9095], ["In", 0.5701, 0.6724, 0.7912], ["In", 0.3083, 0.1054, 0.7617], ["O", 0.9865, 0.7692, 0.8192], ["O", 0.0745, 0.7448, 0.8972], ["O", 0.6319, 0.8676, 0.9057], ["O", 0.0627, 0.2585, 0.758], ["In", 0.9859, 0.6586, 0.6443], ["O", 0.2694, 0.0401, 0.6817], ["O", 0.9984, 0.4974, 0.6231], ["O", 0.9876, 0.987, 0.6231], ["O", 0.3354, 0.1753, 0.6233], ["O", 0.7783, 0.444, 0.9121], ["O", 0.6734, 0.7824, 0.6836], ["In", 0.9658, 0.8095, 0.8663], ["O", 0.1772, 0.8952, 0.7732], ["O", 0.9914, 0.8463, 0.6694], ["O", 0.8314, 0.5814, 0.8611], ["In", 0.7733, 0.9462, 0.8283], ["O", 0.6637, 0.334, 0.8318], ["O", 0.5793, 0.259, 0.6749], ["In", 0.6186, 0.0477, 0.8882], ["In", 0.2835, 0.4137, 0.7643], ["O", 0.135, 0.0031, 0.8546], ["O", 0.9484, 0.4353, 0.8079], ["In", 0.677, 0.7231, 0.8901], ["O", 0.6557, 0.836, 0.6242], ["O", 0.555, 0.5082, 0.8915], ["O", 0.3384, 0.6435, 0.6222], ["In", 0.1395, 0.5933, 0.697], ["O", 0.3825, 0.2835, 0.8537], ["In", 0.361, 0.0111, 0.9421], ["O", 0.9806, 0.1039, 0.6918], ["In", 0.2736, 0.7641, 0.7643], ["O", 0.3341, 0.6107, 0.9041], ["O", 0.82, 0.6622, 0.6237], ["O", 0.5111, 0.4998, 0.9595], ["O", 0.3012, 0.7495, 0.6725], ["O", 0.5079, 0.982, 0.9621], ["O", 0.7655, 0.1125, 0.7918], ["In", 0.6493, 0.1546, 0.6457], ["O", 0.8482, 0.6661, 0.9605], ["O", 0.1379, 0.6089, 0.8559], ["In", 0.9643, 0.5279, 0.8838], ["In", 0.9522, 0.8036, 0.7746], ["In", 0.9548, 0.4261, 0.7632], ["In", 0.3131, 0.4687, 0.6448], ["In", 0.3694, 0.928, 0.6979], ["O", 0.9593, 0.927, 0.7415], ["O", 0.7846, 0.8059, 0.8545], ["O", 0.7482, 0.0614, 0.7341], ["O", 0.4461, 0.0892, 0.7298], ["O", 0.561, 0.7908, 0.8226], ["O", 0.1458, 0.3196, 0.622], ["In", 0.3291, 0.0921, 0.8769], ["In", 0.8105, 0.8219, 0.6468], ["O", 0.4879, 0.4945, 0.6211], ["O", 0.4911, 0.9923, 0.6221], ["O", 0.3497, 0.173, 0.9625], ["O", 0.0271, 0.4172, 0.9104], ["O", 0.2339, 0.1741, 0.7256], ["In", 0.6492, 0.3844, 0.8745], ["In", 0.9951, 0.2583, 0.8806], ["O", 0.8774, 0.5891, 0.77], ["O", 0.1853, 0.3867, 0.85], ["O", 0.0096, 0.4861, 0.9619], ["O", 0.1538, 0.8248, 0.6228], ["In", 0.9813, 0.3223, 0.645], ["In", 0.6574, 0.4725, 0.7576], ["In", 0.782, 0.3715, 0.7019], ["O", 0.5653, 0.9785, 0.6767], ["O", 0.3313, 0.662, 0.9633], ["In", 0.0156, 0.8164, 0.9356], ["O", 0.6819, 0.3235, 0.9626], ["O", 0.6516, 0.0424, 0.8456], ["O", 0.2737, 0.7669, 0.809], ["In", 0.6721, 0.4886, 0.943], ["O", 0.6649, 0.3238, 0.6211], ["O", 0.3172, 0.4775, 0.7231], ["In", 0.5187, 0.3507, 0.6422], ["In", 0.108, 0.2984, 0.7126], ["In", 0.4768, 0.2956, 0.8115], ["O", 0.1764, 0.265, 0.9009], ["In", 0.3422, 0.4418, 0.8812], ["In", 0.4869, 0.9299, 0.8145], ["O", 0.2443, 0.1298, 0.8044], ["O", 0.5355, 0.1843, 0.8923], ["O", 0.8176, 0.231, 0.6763], ["O", 0.6394, 0.5242, 0.8016], ["O", 0.2164, 0.768, 0.7237], ["In", 0.8434, 0.3169, 0.939], ["In", 0.2758, 0.7593, 0.8818], ["In", 0.6101, 0.0983, 0.7586], ["In", 0.7986, 0.2416, 0.8265], ["O", 0.949, 0.1371, 0.8415], ["In", 0.1853, 0.5003, 0.9396], ["O", 0.4336, 0.3259, 0.7681], ["O", 0.18, 0.3343, 0.9615], ["O", 0.1721, 0.5457, 0.7718], ["O", 0.4763, 0.1071, 0.7933]]}, "structure_after_r2scan": {"lattice_angstrom": [[9.567, 5.524, 0.0], [-9.567, 5.524, 0.0], [0.0, 0.0, 48.033]], "sites_fractional": [["Ga", 0.9971, 0.4985, 0.5844], ["Ga", 0.163, 0.831, 0.5842], ["Ga", 0.9946, 0.9984, 0.5845], ["Ga", 0.1601, 0.329, 0.5836], ["Ga", 0.3294, 0.6621, 0.5841], ["Ga", 0.3323, 0.1691, 0.5843], ["Ga", 0.4961, 0.5012, 0.5828], ["Ga", 0.6616, 0.8339, 0.585], ["Ga", 0.4953, 0.9995, 0.5839], ["Ga", 0.6662, 0.3328, 0.5828], ["Ga", 0.8279, 0.6659, 0.5847], ["Ga", 0.8277, 0.1641, 0.5841], ["N", 0.1645, 0.6654, 0.5711], ["N", 0.3287, 0.9998, 0.5712], ["N", 0.1632, 0.1639, 0.571], ["N", 0.3272, 0.4961, 0.5702], ["N", 0.4952, 0.8316, 0.5711], ["N", 0.4985, 0.3341, 0.5706], ["N", 0.6639, 0.6687, 0.571], ["N", 0.8289, 0.9983, 0.571], ["N", 0.6624, 0.1642, 0.5702], ["N", 0.8321, 0.5019, 0.5709], ["N", 0.9959, 0.8313, 0.571], ["N", 0.9947, 0.3314, 0.5707], ["Ga", 0.1665, 0.6666, 0.5303], ["Ga", 0.3327, 0.0, 0.5304], ["Ga", 0.1662, 0.1661, 0.5303], ["Ga", 0.3323, 0.4994, 0.5299], ["Ga", 0.4997, 0.8331, 0.5304], ["Ga", 0.4996, 0.3331, 0.53], ["Ga", 0.667, 0.6675, 0.5303], ["Ga", 0.8328, 0.9997, 0.5304], ["Ga", 0.6663, 0.1661, 0.5299], ["Ga", 0.8337, 0.5008, 0.5302], ["Ga", 0.9994, 0.8331, 0.5304], ["Ga", 0.9993, 0.3332, 0.5302], ["N", 0.0, 0.5, 0.5167], ["N", 0.1667, 0.8333, 0.5167], ["N", 0.0, 0.0, 0.5167], ["N", 0.1667, 0.3333, 0.5167], ["N", 0.3333, 0.6667, 0.5167], ["N", 0.3333, 0.1667, 0.5167], ["N", 0.5, 0.5, 0.5167], ["N", 0.6667, 0.8333, 0.5167], ["N", 0.5, 0.0, 0.5167], ["N", 0.6667, 0.3333, 0.5167], ["N", 0.8333, 0.6667, 0.5167], ["N", 0.8333, 0.1667, 0.5167], ["Ga", 0.0, 0.5, 0.476], ["Ga", 0.1667, 0.8333, 0.476], ["Ga", 0.0, 0.0, 0.476], ["Ga", 0.1667, 0.3333, 0.476], ["Ga", 0.3333, 0.6667, 0.476], ["Ga", 0.3333, 0.1667, 0.476], ["Ga", 0.5, 0.5, 0.476], ["Ga", 0.6667, 0.8333, 0.476], ["Ga", 0.5, 0.0, 0.476], ["Ga", 0.6667, 0.3333, 0.476], ["Ga", 0.8333, 0.6667, 0.476], ["Ga", 0.8333, 0.1667, 0.476], ["N", 0.1667, 0.6667, 0.4627], ["N", 0.3333, 1.0, 0.4627], ["N", 0.1667, 0.1667, 0.4627], ["N", 0.3333, 0.5, 0.4627], ["N", 0.5, 0.8333, 0.4627], ["N", 0.5, 0.3333, 0.4627], ["N", 0.6667, 0.6667, 0.4627], ["N", 0.8333, 1.0, 0.4627], ["N", 0.6667, 0.1667, 0.4627], ["N", 0.8333, 0.5, 0.4627], ["N", 0.0, 0.8333, 0.4627], ["N", 1.0, 0.3333, 0.4627], ["Ga", 0.1667, 0.6667, 0.4219], ["Ga", 0.3333, 1.0, 0.4219], ["Ga", 0.1667, 0.1667, 0.4219], ["Ga", 0.3333, 0.5, 0.4219], ["Ga", 0.5, 0.8333, 0.4219], ["Ga", 0.5, 0.3333, 0.4219], ["Ga", 0.6667, 0.6667, 0.4219], ["Ga", 0.8333, 1.0, 0.4219], ["Ga", 0.6667, 0.1667, 0.4219], ["Ga", 0.8333, 0.5, 0.4219], ["Ga", 0.0, 0.8333, 0.4219], ["Ga", 1.0, 0.3333, 0.4219], ["N", 0.0, 0.5, 0.4086], ["N", 0.1667, 0.8333, 0.4086], ["N", 0.0, 0.0, 0.4086], ["N", 0.1667, 0.3333, 0.4086], ["N", 0.3333, 0.6667, 0.4086], ["N", 0.3333, 0.1667, 0.4086], ["N", 0.5, 0.5, 0.4086], ["N", 0.6667, 0.8333, 0.4086], ["N", 0.5, 0.0, 0.4086], ["N", 0.6667, 0.3333, 0.4086], ["N", 0.8333, 0.6667, 0.4086], ["N", 0.8333, 0.1667, 0.4086], ["Ga", 0.0, 0.5, 0.3678], ["Ga", 0.1667, 0.8333, 0.3678], ["Ga", 0.0, 0.0, 0.3678], ["Ga", 0.1667, 0.3333, 0.3678], ["Ga", 0.3333, 0.6667, 0.3678], ["Ga", 0.3333, 0.1667, 0.3678], ["Ga", 0.5, 0.5, 0.3678], ["Ga", 0.6667, 0.8333, 0.3678], ["Ga", 0.5, 0.0, 0.3678], ["Ga", 0.6667, 0.3333, 0.3678], ["Ga", 0.8333, 0.6667, 0.3678], ["Ga", 0.8333, 0.1667, 0.3678], ["N", 0.1667, 0.6667, 0.3545], ["N", 0.3333, 1.0, 0.3545], ["N", 0.1667, 0.1667, 0.3545], ["N", 0.3333, 0.5, 0.3545], ["N", 0.5, 0.8333, 0.3545], ["N", 0.5, 0.3333, 0.3545], ["N", 0.6667, 0.6667, 0.3545], ["N", 0.8333, 1.0, 0.3545], ["N", 0.6667, 0.1667, 0.3545], ["N", 0.8333, 0.5, 0.3545], ["N", 0.0, 0.8333, 0.3545], ["N", 1.0, 0.3333, 0.3545], ["H", 0.3333, 1.0, 0.3333], ["H", 0.1667, 0.1667, 0.3333], ["H", 0.3333, 0.5, 0.3333], ["H", 0.5, 0.8333, 0.3333], ["H", 0.6667, 0.6667, 0.3333], ["H", 0.6667, 0.1667, 0.3333], ["H", 0.8333, 0.5, 0.3333], ["H", 0.0, 0.8333, 0.3333], ["H", 1.0, 0.3333, 0.3333], ["Ga", 0.0024, 0.5023, 0.0002], ["Ga", 0.1708, 0.8361, 0.9996], ["Ga", 0.0034, 0.0038, 0.9988], ["Ga", 0.1691, 0.3371, 0.0003], ["Ga", 0.3356, 0.6691, 0.0018], ["Ga", 0.3397, 0.1726, 0.0012], ["Ga", 0.5025, 0.5026, 0.998], ["Ga", 0.6693, 0.8337, 0.9995], ["Ga", 0.5063, 0.0012, 0.0006], ["Ga", 0.6701, 0.3325, 0.0008], ["Ga", 0.8381, 0.6701, 0.9997], ["Ga", 0.8375, 0.1682, 0.0005], ["N", 0.1684, 0.67, 0.0136], ["N", 0.3381, 0.0027, 0.0131], ["N", 0.1687, 0.1689, 0.0128], ["N", 0.337, 0.5018, 0.0133], ["N", 0.5041, 0.8342, 0.0138], ["N", 0.5056, 0.3383, 0.0135], ["N", 0.6701, 0.6683, 0.0128], ["N", 0.8369, 0.0001, 0.0129], ["N", 0.6707, 0.1671, 0.0139], ["N", 0.8363, 0.5028, 0.0134], ["N", 0.0043, 0.8381, 0.0125], ["N", 0.003, 0.3354, 0.0139], ["Ga", 0.1665, 0.667, 0.0541], ["Ga", 0.334, 0.0001, 0.0539], ["Ga", 0.1664, 0.1667, 0.0538], ["Ga", 0.3343, 0.4998, 0.0539], ["Ga", 0.501, 0.8336, 0.0542], ["Ga", 0.5012, 0.3348, 0.0539], ["Ga", 0.6668, 0.6665, 0.0535], ["Ga", 0.8338, 0.9997, 0.0537], ["Ga", 0.6672, 0.1667, 0.0543], ["Ga", 0.8338, 0.5006, 0.0539], ["Ga", 0.0004, 0.834, 0.0536], ["Ga", 0.0005, 0.3337, 0.0541], ["N", 0.0, 0.5, 0.0674], ["N", 0.1667, 0.8333, 0.0674], ["N", 0.0, 0.0, 0.0674], ["N", 0.1667, 0.3333, 0.0674], ["N", 0.3333, 0.6667, 0.0674], ["N", 0.3333, 0.1667, 0.0674], ["N", 0.5, 0.5, 0.0674], ["N", 0.6667, 0.8333, 0.0674], ["N", 0.5, 0.0, 0.0674], ["N", 0.6667, 0.3333, 0.0674], ["N", 0.8333, 0.6667, 0.0674], ["N", 0.8333, 0.1667, 0.0674], ["Ga", 0.0, 0.5, 0.1081], ["Ga", 0.1667, 0.8333, 0.1081], ["Ga", 0.0, 0.0, 0.1081], ["Ga", 0.1667, 0.3333, 0.1081], ["Ga", 0.3333, 0.6667, 0.1081], ["Ga", 0.3333, 0.1667, 0.1081], ["Ga", 0.5, 0.5, 0.1081], ["Ga", 0.6667, 0.8333, 0.1081], ["Ga", 0.5, 0.0, 0.1081], ["Ga", 0.6667, 0.3333, 0.1081], ["Ga", 0.8333, 0.6667, 0.1081], ["Ga", 0.8333, 0.1667, 0.1081], ["N", 0.1667, 0.6667, 0.1215], ["N", 0.3333, 1.0, 0.1215], ["N", 0.1667, 0.1667, 0.1215], ["N", 0.3333, 0.5, 0.1215], ["N", 0.5, 0.8333, 0.1215], ["N", 0.5, 0.3333, 0.1215], ["N", 0.6667, 0.6667, 0.1215], ["N", 0.8333, 1.0, 0.1215], ["N", 0.6667, 0.1667, 0.1215], ["N", 0.8333, 0.5, 0.1215], ["N", 0.0, 0.8333, 0.1215], ["N", 1.0, 0.3333, 0.1215], ["Ga", 0.1667, 0.6667, 0.1622], ["Ga", 0.3333, 1.0, 0.1622], ["Ga", 0.1667, 0.1667, 0.1622], ["Ga", 0.3333, 0.5, 0.1622], ["Ga", 0.5, 0.8333, 0.1622], ["Ga", 0.5, 0.3333, 0.1622], ["Ga", 0.6667, 0.6667, 0.1622], ["Ga", 0.8333, 1.0, 0.1622], ["Ga", 0.6667, 0.1667, 0.1622], ["Ga", 0.8333, 0.5, 0.1622], ["Ga", 0.0, 0.8333, 0.1622], ["Ga", 1.0, 0.3333, 0.1622], ["N", 0.0, 0.5, 0.1755], ["N", 0.1667, 0.8333, 0.1755], ["N", 0.0, 0.0, 0.1755], ["N", 0.1667, 0.3333, 0.1755], ["N", 0.3333, 0.6667, 0.1755], ["N", 0.3333, 0.1667, 0.1755], ["N", 0.5, 0.5, 0.1755], ["N", 0.6667, 0.8333, 0.1755], ["N", 0.5, 0.0, 0.1755], ["N", 0.6667, 0.3333, 0.1755], ["N", 0.8333, 0.6667, 0.1755], ["N", 0.8333, 0.1667, 0.1755], ["Ga", 0.0, 0.5, 0.2163], ["Ga", 0.1667, 0.8333, 0.2163], ["Ga", 0.0, 0.0, 0.2163], ["Ga", 0.1667, 0.3333, 0.2163], ["Ga", 0.3333, 0.6667, 0.2163], ["Ga", 0.3333, 0.1667, 0.2163], ["Ga", 0.5, 0.5, 0.2163], ["Ga", 0.6667, 0.8333, 0.2163], ["Ga", 0.5, 0.0, 0.2163], ["Ga", 0.6667, 0.3333, 0.2163], ["Ga", 0.8333, 0.6667, 0.2163], ["Ga", 0.8333, 0.1667, 0.2163], ["N", 0.1667, 0.6667, 0.2296], ["N", 0.3333, 1.0, 0.2296], ["N", 0.1667, 0.1667, 0.2296], ["N", 0.3333, 0.5, 0.2296], ["N", 0.5, 0.8333, 0.2296], ["N", 0.5, 0.3333, 0.2296], ["N", 0.6667, 0.6667, 0.2296], ["N", 0.8333, 1.0, 0.2296], ["N", 0.6667, 0.1667, 0.2296], ["N", 0.8333, 0.5, 0.2296], ["N", 0.0, 0.8333, 0.2296], ["N", 1.0, 0.3333, 0.2296], ["H", 0.3333, 1.0, 0.2508], ["H", 0.1667, 0.1667, 0.2508], ["H", 0.3333, 0.5, 0.2508], ["H", 0.5, 0.8333, 0.2508], ["H", 0.6667, 0.6667, 0.2508], ["H", 0.6667, 0.1667, 0.2508], ["H", 0.8333, 0.5, 0.2508], ["H", 0.0, 0.8333, 0.2508], ["H", 1.0, 0.3333, 0.2508], ["O", 0.6186, 0.4598, 0.7142], ["In", 0.4869, 0.8128, 0.9388], ["In", 0.1674, 0.0047, 0.6419], ["O", 0.8449, 0.167, 0.9624], ["O", 0.4246, 0.4246, 0.6752], ["O", 0.0073, 0.0117, 0.958], ["O", 0.3474, 0.9573, 0.8525], ["O", 0.8757, 0.855, 0.9093], ["O", 0.8548, 0.3413, 0.8661], ["O", 0.9494, 0.5628, 0.6818], ["O", 0.8192, 0.1534, 0.9082], ["O", 0.8191, 0.1683, 0.6224], ["In", 0.758, 0.0233, 0.694], ["O", 0.1476, 0.4296, 0.6744], ["In", 0.534, 0.6, 0.707], ["O", 0.2219, 0.046, 0.9148], ["O", 0.8157, 0.8961, 0.79], ["In", 0.201, 0.9336, 0.819], ["O", 0.1769, 0.8531, 0.9609], ["In", 0.8319, 0.5697, 0.8173], ["In", 0.16, 0.2112, 0.8358], ["O", 0.5892, 0.6458, 0.7499], ["O", 0.357, 0.5309, 0.8024], ["In", 0.4273, 0.2592, 0.7026], ["O", 0.9948, 0.4243, 0.7221], ["In", 0.8872, 0.0721, 0.7626], ["O", 0.667, 0.8416, 0.9609], ["In", 0.187, 0.5634, 0.8186], ["In", 0.4784, 0.8273, 0.6448], ["In", 0.1926, 0.1918, 0.9393], ["O", 0.7348, 0.3385, 0.7478], ["In", 0.0716, 0.9917, 0.7045], ["In", 0.8234, 0.9998, 0.9368], ["O", 0.4887, 0.8971, 0.7705], ["O", 0.4147, 0.9244, 0.9093], ["In", 0.5697, 0.6952, 0.7909], ["In", 0.3077, 0.1247, 0.7614], ["O", 0.9849, 0.7885, 0.8191], ["O", 0.0734, 0.7612, 0.8972], ["O", 0.6319, 0.8852, 0.9056], ["O", 0.0714, 0.2707, 0.7583], ["In", 0.9849, 0.6613, 0.6442], ["O", 0.2707, 0.0461, 0.6817], ["O", 0.996, 0.5, 0.623], ["O", 0.9884, 0.9914, 0.6229], ["O", 0.3358, 0.1787, 0.6234], ["O", 0.7772, 0.4582, 0.9121], ["O", 0.6728, 0.7931, 0.6834], ["In", 0.9647, 0.8287, 0.8669], ["O", 0.1763, 0.9148, 0.7731], ["O", 0.9904, 0.853, 0.6699], ["O", 0.8304, 0.6006, 0.8614], ["In", 0.7723, 0.9658, 0.8283], ["O", 0.6618, 0.354, 0.8317], ["O", 0.5843, 0.2719, 0.6752], ["In", 0.6193, 0.066, 0.8886], ["In", 0.2858, 0.4387, 0.7642], ["O", 0.1338, 0.0216, 0.8547], ["O", 0.9455, 0.4557, 0.8081], ["In", 0.6752, 0.7398, 0.89], ["O", 0.6564, 0.8388, 0.624], ["O", 0.5528, 0.5255, 0.891], ["O", 0.3389, 0.6516, 0.6225], ["In", 0.1471, 0.5993, 0.6983], ["O", 0.3815, 0.301, 0.8536], ["In", 0.3588, 0.022, 0.9426], ["O", 0.9793, 0.1124, 0.6923], ["In", 0.2722, 0.783, 0.7646], ["O", 0.3352, 0.628, 0.9042], ["O", 0.8189, 0.6651, 0.624], ["O", 0.5087, 0.506, 0.9598], ["O", 0.3168, 0.7523, 0.6753], ["O", 0.5056, 0.9906, 0.9621], ["O", 0.7684, 0.1344, 0.7916], ["In", 0.6504, 0.1624, 0.6456], ["O", 0.8469, 0.6742, 0.9608], ["O", 0.1368, 0.6267, 0.8561], ["In", 0.9627, 0.5444, 0.8841], ["In", 0.9515, 0.822, 0.7747], ["In", 0.9515, 0.4489, 0.7634], ["In", 0.3124, 0.4757, 0.6445], ["In", 0.3709, 0.9363, 0.6981], ["O", 0.9614, 0.945, 0.7414], ["O", 0.7849, 0.8274, 0.8547], ["O", 0.7463, 0.0728, 0.7343], ["O", 0.4444, 0.1008, 0.7301], ["O", 0.5597, 0.8096, 0.8231], ["O", 0.1463, 0.3247, 0.622], ["In", 0.3286, 0.11, 0.877], ["In", 0.812, 0.8281, 0.6464], ["O", 0.486, 0.4986, 0.621], ["O", 0.493, 0.997, 0.6223], ["O", 0.3467, 0.1821, 0.9629], ["O", 0.0279, 0.4338, 0.9102], ["O", 0.2354, 0.1891, 0.7243], ["In", 0.6483, 0.4031, 0.8747], ["In", 0.9949, 0.2756, 0.8807], ["O", 0.8749, 0.6073, 0.7695], ["O", 0.1845, 0.4045, 0.8501], ["O", 0.0089, 0.495, 0.9623], ["O", 0.1535, 0.8274, 0.623], ["In", 0.982, 0.3267, 0.6448], ["In", 0.6542, 0.4909, 0.7571], ["In", 0.7861, 0.3829, 0.7017], ["O", 0.567, 0.9901, 0.6769], ["O", 0.3309, 0.6718, 0.9634], ["In", 0.0118, 0.827, 0.9362], ["O", 0.6802, 0.3305, 0.9624], ["O", 0.6505, 0.0618, 0.8457], ["O", 0.2707, 0.7856, 0.8092], ["In", 0.6712, 0.4974, 0.9438], ["O", 0.6633, 0.3279, 0.621], ["O", 0.3124, 0.4996, 0.7227], ["In", 0.5175, 0.3562, 0.6418], ["In", 0.1087, 0.3069, 0.7129], ["In", 0.4756, 0.3153, 0.8114], ["O", 0.1766, 0.2809, 0.901], ["In", 0.3407, 0.4587, 0.8814], ["In", 0.484, 0.9481, 0.8152], ["O", 0.2435, 0.149, 0.8043], ["O", 0.5356, 0.2023, 0.8918], ["O", 0.8192, 0.2404, 0.6766], ["O", 0.6383, 0.5451, 0.8013], ["O", 0.2144, 0.7792, 0.7239], ["In", 0.8443, 0.3289, 0.9393], ["In", 0.274, 0.7772, 0.8821], ["In", 0.6101, 0.114, 0.7588], ["In", 0.796, 0.2611, 0.8265], ["O", 0.9488, 0.1548, 0.8417], ["In", 0.1842, 0.5104, 0.94], ["O", 0.4319, 0.3447, 0.7681], ["O", 0.1765, 0.3425, 0.9616], ["O", 0.1691, 0.5637, 0.7721], ["O", 0.4768, 0.1265, 0.7932]]}, "definitions": "The barrier for holes is the channel's valence edge less the insulator's, and that for electrons is the insulator's conduction edge less the channel's. By our own rule, the glass's valence edge passes over one filled level for every 20 anions, which in oxides usually puts it 0.2 to 0.7 eV under the highest, and with nitrogen can put it further. Its conduction edge passes over up to as many empty levels that are spread over fewer than ten atoms.", "run_times": ["r²SCAN and HSE06 on the channel's crystal (4 atoms): 11 s on 16 vCPUs (Intel Xeon).", "melt, quench and vibrations of the glass with PET-MAD, 6 runs (115 atoms): 1,498 to 3,510 s each on 4 vCPUs (AMD EPYC, Intel Xeon).", "r²SCAN relaxation of the glass in the DFT code, 6 runs (115 atoms): 99 to 531 s each on 16 vCPUs (AMD EPYC, Intel Xeon).", "levels of the glass in the DFT code, once with HSE06 and twice with dielectric-dependent PBE0, 6 runs (115 atoms): 359 to 813 s each on 16 vCPUs (AMD EPYC, Intel Xeon).", "melt and quench of the insulator on the channel with PET-MAD, 10 runs (302 atoms): 942 to 2,006 s each on 16 vCPUs (AMD EPYC, Intel Xeon).", "r²SCAN relaxation of the stack in the DFT code, 10 runs (392 atoms): 394 to 860 s each on 16 vCPUs (AMD EPYC, Intel Xeon)."]}